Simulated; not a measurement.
{"material": "amorphous SiO₂/largely crystalline HfO₂ with an oxide layer of Li, at 3.6×10¹⁴ cations/cm²", "family": "thinner and thicker dipole layers between amorphous silica and largely crystalline hafnia", "design": {"dopant": "Li", "codopant": null, "share": 50, "cations": 4}, "added_cations_1e14_per_cm2": {"Li": 3.63}, "method": "Learned potentials made this structure. NEP89 quenched the two films, and PET-MAD relaxed them, and then, with every mass set to 25 u, melted the middle of the stack at 5000 K, held it at 3200 K for 4.5 ps, cooled it to 1400 K in 9 ps and then to 100 K, and relaxed it. r²SCAN at 500 eV (PAW, Γ point, dipole correction) then relaxed it for up to 12 steps, towards 0.12 eV/Å. Atoms tagged 0 stayed where the potentials put them, and those tagged 2 moved as one body. The undoped stacks' and crystalline oxides' values were calculated beforehand in the DFT code, with the same PAW files. A threshold shift is the vacuum step of a blank, which is the same stack with a layer of HfO₂, less this stack's. The blank's layer has as many cations as this one. What HSE06 adds to the blank is taken from a blank with eight. No cell was tested for whether bonds still join the silica to the hafnia.", "check_against_measurements": "At this dose the method failed its check. With La, Al and Y, mean shifts from the blank were 0.165 V off, where predicting no shift gives 0.166, though the three came out in the measured order. From the stack with no layer, which wasn't the check's zero, they were 0.05 V off. The measured values were interpolated or scaled from other doses, and the other elements and quantities are unchecked at this one. No measured shift was compared for Li.", "limits": "There is no silicon channel, gate metal or fixed charge, and the layer was put at the interface by hand. The potentials have no explicit long-range electrostatics. PET-MAD's energies favour large dipoles more than r²SCAN's do, so it probably exaggerates differences between layers. The slab's free faces can set its gap. The melt's height is fixed by an assumed volume for each oxide, which the added thickness mostly repeats.", "note": "This is one small glass. Its step scatters from glass to glass by 0.6 to 1.2 V, depending on the layer, so only the mean of many is a prediction. A state's shares are as the DFT code divides it among the atoms, and another division would give other shares.", "zero_of_the_shifts": "The blank only adds HfO₂ to HfO₂, which should shift nothing, yet its vacuum step lies 0.21 ± 0.05 V from that of the stack with no layer, for an unknown cause. So the zero of these shifts is unsure by about that much, and those from the blank were mostly more negative than the measured ones.", "threshold_shift_of_all_cells_V": {"mean": -0.721, "standard_error": 0.085, "cells": 127, "mean_from_the_stack_with_no_layer": -0.509}, "r2SCAN": {"vacuum_step_hafnia_less_silica_eV": -2.216, "slab_gap_eV": 2.604, "highest_filled_state_shares": {"O": 0.94, "Si": 0.04, "Hf": 0.0, "Li": 0.01}, "lowest_empty_state_shares": {"O": 0.39, "Si": 0.0, "Hf": 0.61, "Li": 0.0}, "threshold_shift_V": 0.347, "largest_force_left_eV_per_angstrom": 0.322, "dopants": {"Li": {"effective_coordination_number": 3.0, "oxygen_bond_angstrom": 1.955, "share_of_its_oxygens_on_Si": 0.91, "share_of_its_oxygens_on_Hf": 0.27}}, "Si_O_Si_bridges": 43, "oxygens_on_one_Si": 10, "O_O_bonds": 0}, "structure_from_the_learned_potentials": {"cell_angstrom": [10.5, 10.5, 27.0], "elements": "O O O O Si O O Si Si Si O O Si O O O O Si Si O O O O O Si Si O Si O O O O O Si Si Si O Si Si Si Si O O O O O O Si O O O O O O O O O O Si Si Si O O Si O O Si O O O Si O O O Hf O O Hf O O O Hf O O Hf O Hf Hf O O O O Hf Hf Hf O O O Hf Hf O O O O O O O Hf Hf Hf Hf O O Hf Hf O O O O Hf O O Hf Hf O Hf O Hf O O O Hf O O O O O O Hf O O O O O Li O Li O Li Li", "tags": "010010111110011101101110100110101000000001110010011010100001000001101110212112121222212221121112211222222211111112221111121121121212121222221211111111", "positions_angstrom": [[6.782, 2.084, 7.576], [8.506, 9.066, 10.476], [2.41, 1.189, 8.373], [6.141, 0.869, 5.336], [3.428, 7.711, 14.301], [6.708, 7.78, 6.604], [5.77, 6.993, 12.37], [10.408, 0.798, 11.589], [0.337, 5.452, 9.895], [7.377, 6.923, 12.307], [1.943, 3.379, 12.16], [4.824, 8.987, 5.457], [7.979, 6.825, 7.023], [4.418, 2.388, 12.038], [4.592, 6.123, 10.139], [1.733, 5.7, 10.66], [10.348, 5.186, 8.258], [2.432, 0.344, 9.785], [8.706, 7.624, 9.941], [9.706, 1.882, 7.978], [1.385, 0.835, 10.896], [7.85, 5.817, 13.346], [10.173, 6.942, 10.262], [5.014, 4.557, 7.773], [5.074, 1.094, 11.212], [10.426, 5.354, 6.642], [1.465, 5.712, 6.191], [0.306, 3.66, 12.225], [2.143, 9.294, 9.409], [2.702, 5.34, 8.468], [10.216, 4.182, 10.781], [10.083, 3.88, 6.086], [10.252, 2.124, 12.508], [9.359, 0.531, 8.813], [7.016, 2.098, 5.963], [4.957, 0.007, 6.064], [5.346, 5.989, 5.514], [6.513, 0.741, 8.433], [1.21, 9.049, 8.096], [5.143, 7.518, 6.124], [9.977, 2.309, 6.432], [7.84, 8.429, 12.826], [10.232, 9.884, 12.401], [2.401, 6.553, 14.631], [9.336, 6.486, 6.147], [7.905, 10.429, 8.452], [3.828, 0.261, 10.585], [2.366, 6.455, 7.341], [0.948, 1.643, 6.097], [5.674, 0.238, 12.419], [6.086, 1.239, 9.945], [7.331, 5.355, 7.212], [9.992, 7.613, 13.955], [8.602, 1.874, 5.623], [3.8, 3.621, 10.024], [1.222, 7.476, 7.887], [6.362, 3.542, 5.563], [3.753, 7.246, 6.987], [2.174, 0.802, 6.777], [4.418, 6.387, 11.757], [5.979, 4.816, 6.493], [10.334, 9.829, 8.372], [5.356, 10.391, 7.662], [4.13, 4.898, 9.089], [1.809, 9.721, 6.749], [3.5, 7.573, 12.57], [3.413, 3.663, 11.613], [3.577, 0.885, 5.957], [9.385, 0.997, 10.358], [4.059, 4.939, 12.39], [9.289, 8.96, 13.418], [8.545, 7.534, 8.342], [7.759, 5.423, 19.837], [0.409, 6.146, 16.152], [2.507, 6.542, 20.134], [1.373, 3.454, 15.648], [4.369, 1.619, 15.697], [9.509, 1.29, 20.135], [9.433, 6.73, 18.13], [7.757, 7.949, 19.645], [7.765, 1.72, 16.015], [4.257, 3.958, 21.234], [4.249, 2.702, 19.651], [6.007, 7.914, 21.597], [2.507, 1.293, 20.135], [9.81, 8.99, 17.089], [6.009, 6.54, 20.129], [4.256, 9.207, 21.232], [2.51, 5.108, 21.664], [0.809, 0.843, 16.096], [7.697, 6.978, 15.851], [0.754, 7.948, 19.648], [7.962, 7.958, 17.509], [9.329, 0.267, 16.288], [4.258, 3.073, 17.51], [6.01, 5.106, 21.658], [0.755, 2.699, 19.653], [7.432, 9.801, 16.987], [2.742, 0.157, 16.169], [6.008, 1.291, 20.134], [9.508, 2.663, 21.606], [2.505, 7.915, 21.603], [6.007, 10.355, 21.66], [2.508, 10.357, 21.662], [4.257, 0.176, 19.842], [7.757, 2.698, 19.65], [6.117, 4.168, 17.687], [6.155, 5.564, 16.191], [8.025, 3.187, 17.46], [0.846, 2.67, 17.423], [9.325, 5.789, 14.676], [9.8, 3.934, 17.532], [2.574, 6.621, 17.863], [0.757, 9.204, 21.232], [7.758, 9.203, 21.231], [9.508, 10.353, 21.662], [4.623, 7.35, 15.487], [2.226, 8.971, 17.094], [5.96, 6.95, 17.847], [6.074, 0.612, 16.412], [4.294, 4.584, 15.993], [7.758, 0.174, 19.844], [4.115, 7.962, 17.454], [2.233, 5.122, 16.051], [9.507, 7.912, 21.6], [0.685, 7.582, 17.494], [2.494, 3.98, 17.843], [7.759, 3.957, 21.23], [5.88, 1.621, 18.016], [9.506, 5.106, 21.66], [8.889, 10.057, 14.526], [0.758, 3.955, 21.237], [2.704, 1.421, 17.857], [6.006, 2.666, 21.602], [10.373, 4.608, 13.467], [0.758, 0.172, 19.842], [0.76, 5.421, 19.844], [2.506, 2.666, 21.607], [9.51, 6.54, 20.13], [4.249, 7.951, 19.648], [9.497, 1.474, 17.99], [4.257, 5.425, 19.843], [4.605, 9.803, 16.953], [7.803, 4.485, 15.788], [4.796, 1.842, 13.776], [3.188, 9.333, 14.463], [7.328, 9.872, 11.592], [7.711, 6.596, 10.764], [1.268, 7.316, 11.383], [4.19, 9.492, 12.54]]}, "structure_after_r2SCAN": {"cell_angstrom": [10.5, 10.5, 27.0], "elements": "O O O O Si O O Si Si Si O O Si O O O O Si Si O O O O O Si Si O Si O O O O O Si Si Si O Si Si Si Si O O O O O O Si O O O O O O O O O O Si Si Si O O Si O O Si O O O Si O O O Hf O O Hf O O O Hf O O Hf O Hf Hf O O O O Hf Hf Hf O O O Hf Hf O O O O O O O Hf Hf Hf Hf O O Hf Hf O O O O Hf O O Hf Hf O Hf O Hf O O O Hf O O O O O O Hf O O O O O Li O Li O Li Li", "tags": "010010111110011101101110100110101000000001110010011010100001000001101110212112121222212221121112211222222211111112221111121121121212121222221211111111", "positions_angstrom": [[6.782, 2.084, 7.576], [8.506, 8.961, 10.538], [2.41, 1.189, 8.373], [6.141, 0.869, 5.336], [3.977, 7.626, 14.091], [6.708, 7.78, 6.604], [6.036, 5.94, 12.614], [10.37, 0.674, 11.559], [0.269, 5.324, 9.887], [7.517, 6.48, 12.214], [2.007, 2.992, 11.866], [4.824, 8.987, 5.457], [7.979, 6.825, 7.023], [4.586, 2.399, 11.987], [4.72, 6.014, 10.157], [1.634, 5.551, 10.688], [10.348, 5.186, 8.258], [2.443, 0.305, 9.76], [8.636, 7.533, 9.939], [9.706, 1.882, 7.978], [1.322, 0.642, 10.842], [8.459, 5.446, 12.962], [9.995, 6.718, 10.383], [5.014, 4.557, 7.773], [5.13, 1.065, 11.179], [10.426, 5.354, 6.642], [1.465, 5.712, 6.191], [0.439, 3.449, 12.044], [2.239, 9.267, 9.333], [2.702, 5.34, 8.468], [10.202, 3.952, 10.671], [10.083, 3.88, 6.086], [10.288, 1.994, 12.507], [9.359, 0.531, 8.813], [7.016, 2.098, 5.963], [4.957, 0.007, 6.064], [5.346, 5.989, 5.514], [6.513, 0.741, 8.433], [1.21, 9.049, 8.096], [5.143, 7.518, 6.124], [9.977, 2.309, 6.432], [7.809, 8.014, 12.799], [10.169, 9.788, 12.386], [2.873, 6.543, 14.414], [9.336, 6.486, 6.147], [7.905, 10.429, 8.452], [3.815, 0.287, 10.625], [2.366, 6.455, 7.341], [0.948, 1.643, 6.097], [5.736, 0.178, 12.367], [6.106, 1.236, 9.924], [7.331, 5.355, 7.212], [10.239, 7.453, 13.628], [8.602, 1.874, 5.623], [3.845, 3.558, 9.938], [1.222, 7.476, 7.887], [6.362, 3.542, 5.563], [3.753, 7.246, 6.987], [2.174, 0.802, 6.777], [4.658, 6.097, 11.776], [5.979, 4.816, 6.493], [10.334, 9.829, 8.372], [5.356, 10.391, 7.662], [4.13, 4.898, 9.089], [1.809, 9.721, 6.749], [4.184, 7.545, 12.421], [3.445, 3.52, 11.504], [3.577, 0.885, 5.957], [9.335, 0.957, 10.364], [3.811, 4.85, 12.336], [9.265, 8.701, 13.253], [8.545, 7.534, 8.342], [8.303, 5.157, 19.448], [0.919, 5.877, 15.805], [3.051, 6.276, 19.745], [1.917, 3.205, 15.25], [4.892, 1.434, 15.445], [10.053, 1.025, 19.746], [9.966, 6.521, 17.746], [8.301, 7.683, 19.256], [8.3, 1.51, 15.64], [4.801, 3.693, 20.845], [4.793, 2.436, 19.262], [6.551, 7.649, 21.208], [3.051, 1.028, 19.746], [10.336, 8.709, 16.564], [6.553, 6.275, 19.74], [4.8, 8.942, 20.843], [3.054, 4.842, 21.275], [1.303, 0.608, 15.703], [8.147, 6.77, 15.484], [1.298, 7.683, 19.259], [8.486, 7.749, 17.141], [9.85, 0.037, 15.913], [4.791, 2.826, 17.121], [6.554, 4.841, 21.268], [1.299, 2.434, 19.264], [7.959, 9.635, 16.905], [3.261, -0.04, 15.872], [6.552, 1.025, 19.745], [10.052, 2.398, 21.216], [3.049, 7.65, 21.214], [6.551, 10.089, 21.271], [3.052, 10.091, 21.272], [4.801, -0.09, 19.452], [8.301, 2.433, 19.26], [6.586, 3.948, 17.339], [6.607, 5.359, 15.845], [8.483, 2.922, 17.1], [1.359, 2.45, 17.02], [9.732, 5.573, 14.469], [10.278, 3.656, 17.153], [3.108, 6.386, 17.48], [1.301, 8.938, 20.843], [8.302, 8.938, 20.841], [10.052, 10.088, 21.273], [5.174, 7.204, 15.203], [2.761, 8.785, 16.836], [6.489, 6.713, 17.504], [6.661, 0.314, 16.014], [4.806, 4.36, 15.577], [8.302, -0.092, 19.454], [4.631, 7.776, 17.143], [2.758, 4.897, 15.643], [10.051, 7.646, 21.211], [1.227, 7.351, 17.102], [3.007, 3.758, 17.426], [8.303, 3.691, 20.841], [6.47, 1.392, 17.609], [10.051, 4.84, 21.27], [8.746, 9.71, 14.424], [1.302, 3.69, 20.848], [3.187, 1.202, 17.539], [6.55, 2.401, 21.213], [10.865, 4.49, 13.276], [1.302, -0.093, 19.453], [1.304, 5.155, 19.454], [3.05, 2.4, 21.218], [10.054, 6.274, 19.741], [4.793, 7.685, 19.258], [10.015, 1.182, 17.607], [4.801, 5.159, 19.453], [5.139, 9.601, 16.614], [8.273, 4.277, 15.479], [5.201, 1.766, 13.612], [3.652, 9.228, 14.219], [7.215, 9.595, 11.612], [7.487, 6.538, 10.609], [0.84, 6.681, 11.962], [4.114, 9.499, 12.29]]}, "run_times": ["melt and quench of 2 cells with the learned potential PET-MAD, 64 runs (150 atoms): 2,123 to 4,184 s each on 4 vCPUs (AMD EPYC, Intel Xeon).", "r²SCAN relaxation, 127 runs (150 atoms): 63 to 584 s each on 16 vCPUs (AMD EPYC, Intel Xeon).", "HSE06 single point, 4 runs (150 atoms): 293 to 664 s each on 16 vCPUs (AMD EPYC)."]}